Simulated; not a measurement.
{"formula": "Ag3Sn2Ge3P6", "space_group": "I-43m", "property": "piezoelectric response", "method": {"name": "r²SCAN, from the Berry phases and stresses of strained cells, the Born charges and the vibrations at Γ, at 0 K", "program": "dft", "known_error": "In our tests of r²SCAN on three crystals like wurtzite, d₃₃ was 2 to 20% from the measured one, and a soft crystal's coefficients, or those whose electrons' and atoms' parts largely cancel, can be much further off."}, "notes": ["The coefficients are the independent ones of one domain, in Voigt's notation, with x along a and y in the plane of a and b. e is for a held strain, and d for a free crystal. Both change sign in the inverted crystal.", "The values leave out spin–orbit coupling."], "caution": "Some of these results are doubtful; see the notes after them.", "values": {"largest_longitudinal_e_C_per_m2": 0.01, "largest_longitudinal_d_pC_per_N": 0.1, "largest_shear_d_pC_per_N": 0.1, "size_of_hydrostatic_d_pC_per_N": 0.0, "largest_longitudinal_g_mV_m_per_N": 0.3, "largest_thickness_coupling_k2_percent": 0.0, "largest_shear_thickness_coupling_k2_percent": 0.0, "largest_clamped_film_e31f_C_per_m2": 0.0, "largest_harvesting_figure_GPa": 0.0, "e_C_per_m2": {"e14": 0.0}, "d_pC_per_N": {"d14": -0.1}, "elastic_constants_GPa": {"C11": 102, "C12": 54.4, "C44": 49.1}}, "structure": {"cell": {"a": 10.541}, "sites": [["Ag", "12e", 0.1941, 0, 0], ["Sn", "8c", 0.2064, 0.2064, 0.2064], ["Ge", "12d", 0.25, 0.5, 0], ["P", "24g", 0.1253, 0.1253, 0.6341]], "relaxed_in": "r²SCAN", "starting_structure": "a measured one from the Crystallography Open Database"}, "ground_state": {"method": "r²SCAN", "program": "dft", "energy_above_hull_meV_per_atom": 0, "magnetic_order": "none"}, "notes_on_the_results": {"notes": ["The longitudinal e is largest in size along [111], at −0.01 C/m². Of that, +0.46 comes from the electrons with the atoms held, and −0.47 from the atoms' shifts, to which the vibration at 349 cm⁻¹ (64% P and 36% Ge, by kinetic energy) gives −0.26.", "A plate's most nearly longitudinal thickness vibration has a coupling k² of under 0.1%, however the plate is cut. A shear thickness vibration's k² is under 0.1% in any cut.", "In a film that its substrate holds in the plane, the transverse coefficient e₃₁,f, which is the charge on its faces for a stretch in the plane, is up to 0.00 C/m² in size, with the film's normal along [001]. The harvesting figure e₃₁,f²/ε is under 0.1 GPa.", "In size, the largest longitudinal d is 0.1 pC/N, along [111]. The largest voltage coefficient g of a plate with electrodes on its faces, which is d over the free crystal's permittivity, both along its normal, is 0.3 mV m/N, along [111]. The largest shear coefficient of any cut is 0.1 pC/N in size, with the field along [001], and the shear in the plane normal to the field. The crystal isn't polar, so an equal pressure on all sides gives no polarisation.", "No total e here reaches 0.1 C/m², and two programs' values can differ by 0.02 C/m², so e and the figures that follow from it are rough.", "The remaining notes are on the crystal's structure and ground state.", "The ground state's band edges weren't searched for again with spin–orbit coupling, so its gap with that may be too wide.", "In r²SCAN, a gap as narrow as this crystal's is often half the real one, or less."]}, "run_times": {"this_property": ["r²SCAN DFPT Γ-point phonons, permittivity and Born charges with their ground state (28 atoms, 4×4×4 k-mesh, further k-points of its own for the field's response): 6.7 min on 16 vCPUs (AMD EPYC).", "r²SCAN single point with Berry-phase polarisation, 3 runs (28 atoms, 5×5×5 k-mesh): 2.2 to 2.9 min each on 16 vCPUs (AMD EPYC), summing to 7.9 min.", "Together these used 3.9 vCPU-hours."]}}